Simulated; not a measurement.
{"material": "amorphous Fe₅₃P₂₀Cr₁₈Zr₉", "nominal_atomic_percent": {"Cr": 18.0, "Fe": 53.0, "P": 20.0, "Zr": 9.0}, "how_its_cells_were_made": "The learned potential PET-OMat-S 1.0 cooled 4 melts of about 100 atoms (starting temperature 1600 to 1800 K) at 18 to 20 K/ps, with its pressure corrected to DFT's, to 45% of their starting temperature, and then to 300 K in a few ps. VASP, in r²SCAN at one k-point, with collinear spin from a ferromagnetic start, then relaxed each glass's atoms and volume at 0 K. So fast a quench leaves more disorder than a real glass has, and the composition may really crystallise or unmix.", "cell": "Number 2 of 3. One cell's values scatter about the glass's.", "atoms_in_the_cell": {"Cr": 18, "Fe": 53, "P": 20, "Zr": 9}, "structure": {"method": "A learned potential's quench, relaxed in r²SCAN by VASP.", "cubic_cell_side_angstrom": 10.913, "positions_angstrom": {"Cr": [[2.99, 1.33, 1.6], [9.86, 10.08, 0.3], [0.85, 1.64, 3.49], [7.8, 7.17, 3.39], [1.29, 8.31, 4.63], [9.13, 1.93, 8.09], [6.9, 8.43, 8.89], [8.78, 8.71, 1.8], [2.01, 10.83, 5.7], [4.45, 10.34, 2.64], [7.37, 10.5, 7.57], [2.04, 5.56, 1.34], [5.76, 5.27, 4.79], [3.14, 6.4, 8.2], [3.26, 7.79, 2.69], [5.46, 6.76, 7.44], [4.15, 8.9, 8.77], [0.08, 1.02, 9.83]], "Fe": [[9.14, 4.72, 8.95], [10.79, 5.22, 10.81], [2.96, 9.67, 0.75], [1.62, 5.86, 3.71], [1.86, 10.28, 3.03], [7.39, 3.26, 3.91], [7.38, 7.06, 5.81], [4.01, 5.38, 2.97], [0.01, 1.79, 6.09], [7.33, 3.07, 9.78], [7.45, 1.54, 5.79], [0.3, 10.67, 7.59], [5.73, 0.0, 9.41], [1.0, 3.1, 0.83], [8.02, 0.18, 1.87], [9.6, 3.04, 10.65], [6.68, 5.53, 9.59], [5.2, 9.18, 0.11], [9.48, 5.6, 6.53], [3.68, 1.38, 4.05], [10.04, 1.54, 1.48], [3.58, 8.66, 6.44], [9.03, 1.46, 3.8], [10.73, 10.44, 4.98], [10.14, 6.36, 4.37], [1.04, 0.13, 0.91], [7.79, 2.63, 1.55], [2.27, 3.55, 2.91], [6.42, 9.24, 2.2], [9.43, 3.45, 5.23], [3.32, 0.22, 9.76], [10.33, 10.42, 2.72], [3.48, 3.9, 4.89], [6.94, 7.23, 0.62], [1.38, 8.12, 7.64], [6.3, 0.99, 3.43], [0.93, 4.12, 5.17], [8.17, 4.92, 0.37], [0.61, 3.32, 9.1], [2.15, 1.53, 7.97], [1.12, 9.4, 9.78], [2.33, 3.92, 7.35], [2.27, 4.81, 9.93], [0.48, 5.73, 8.13], [4.7, 5.77, 0.68], [5.07, 3.2, 2.72], [5.33, 7.99, 4.68], [9.29, 10.08, 8.84], [3.63, 3.62, 0.78], [6.79, 5.06, 2.35], [3.06, 7.44, 10.8], [8.27, 0.95, 10.39], [3.28, 6.38, 5.45]], "P": [[8.15, 5.23, 4.61], [4.45, 4.77, 6.84], [5.92, 3.84, 0.44], [7.52, 9.65, 10.82], [0.81, 6.5, 6.01], [10.43, 3.72, 7.25], [7.93, 6.5, 7.95], [5.61, 7.07, 2.56], [9.88, 8.54, 3.91], [2.41, 2.25, 10.23], [2.5, 10.16, 7.85], [6.62, 1.72, 8.13], [5.88, 8.95, 6.74], [5.08, 7.1, 9.81], [2.26, 2.16, 5.73], [9.25, 0.18, 6.44], [1.12, 7.03, 9.88], [9.25, 6.48, 1.5], [5.52, 2.58, 4.95], [3.43, 9.5, 4.48]], "Zr": [[10.08, 4.22, 2.61], [7.07, 4.1, 6.96], [5.58, 1.16, 0.71], [9.71, 8.38, 6.69], [4.54, 3.19, 9.01], [7.63, 9.85, 4.61], [9.4, 7.56, 9.97], [4.68, 0.55, 6.59], [0.61, 8.06, 1.58]]}}, "density": {"method": "The volume that VASP's r²SCAN gave after the learned potential's quench.", "known_error": "Against 31 measured amorphous metals it was 3% high on average, and its root-mean-square error in a change was 9%.", "g_per_cm3": 6.82}}